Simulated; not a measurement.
{"formula": "Sc6Au2CO", "space_group": "Fm-3m", "property": "plasma frequency and Fermi velocity", "method": {"name": "r²SCAN", "program": "The DFT code and BoltzTraP2 26.3.1", "known_error": "In our tests on 28 metals, its plasma frequencies missed the measured ones by 13% in the median and were mostly too high, most of all in the magnets Fe and FeSn, at 1.7 and 2.6 times the measured."}, "notes": ["BoltzTraP2 interpolated the bands from 286 irreducible k-points. The sums over the Fermi surface are at 300 K, without spin–orbit coupling. The plasma frequency is Drude's, unscreened. All electrons are taken to have one mean free path λ, which isn't calculated. Correlations that make electrons heavier are left out.", "These are the figures of the magnetic order that is given, and can change much with that order."], "caution": "The crystal's structure or ground state is in some doubt; see the notes after the results.", "structure": {"cell": {"a": 8.828}, "sites": [["Sc", "24e", 0.2481, 0, 0], ["Au", "8c", 0.25, 0.25, 0.25], ["C", "4a", 0, 0, 0], ["O", "4b", 0.5, 0.5, 0.5]], "relaxed_in": "r²SCAN", "starting_structure": "a calculated one from the Alexandria database"}, "values": {"plasma_frequency_eV": 2.16, "rms_fermi_velocity_1e5_m_per_s": 1.47, "resistivity_times_mean_free_path_1e-16_ohm_m2": 21.7, "spin_polarisation_of_current_percent": -7}, "ground_state": {"method": "r²SCAN", "program": "dft", "energy_above_hull_meV_per_atom": 40, "magnetic_order": "ferromagnetic", "kind_of_order_is_decided_in_this_method": false}, "notes_on_the_results": {"notes": ["The mean plasma frequency is 1.47 eV for the majority spin and 1.58 eV for the minority spin, which add in squares. In these sums the two spins have 0.19 and 1.23 states per eV and atom, with root-mean-square velocities of 2.74 and 1.15 × 10⁵ m/s. With one relaxation time, the current's spin polarisation is 7%, in favour of the minority spin.", "The remaining notes are on the crystal's structure and ground state.", "The magnetic order is undecided, since a rougher run with opposed spins, which are slight within the atomic spheres, ended near or below parallel spins and wasn't followed up. DFT often gives a metal weak moments that the real one lacks, so this one's may not be real."]}, "run_times": {"this_property": ["r²SCAN single point with band energies (10 atoms, 8×8×8 k-mesh, bands at 22 k-points, spin-polarised): 32 s on 4 vCPUs (AMD EPYC).", "r²SCAN single point with band energies, 6 runs (10 atoms, 8×8×8 k-mesh, spin-polarised): from 11 s (bands at 56 k-points) to 34 s (bands at 320 k-points) on 16 vCPUs (AMD EPYC), summing to 2.2 min.", "BoltzTraP2, band interpolation and Boltzmann transport, 4 runs (10 atoms, 14 bands): from 8 s (120 irreducible k-points) to 12 s (286 irreducible k-points) on 4 vCPUs (AMD EPYC), summing to 41 s.", "Together these used 40 vCPU-minutes."]}}